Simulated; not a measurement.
{"material": "monolayer ZrS₃ on Cu(110)", "family": "contacts to monolayer semiconductors", "design": {"channel": "ZrS3", "contact": "Cu", "face": "(110)"}, "system": "monolayer ZrS₃ on Cu(110)", "channel": "ZrS₃", "contact": "Cu", "contact_structure": "fcc", "contact_face": "(110)", "method": "One unstrained sheet on a slab of the contact, relaxed in r²SCAN+rVV10 by our DFT code, with 0.1 eV of Gaussian smearing, from a structure that the learned potential PET-MAD had chosen and relaxed. The free sheet's HSE06 band edges, with spin–orbit shifts from r²SCAN in VASP, are placed by the electrostatic potential at the sheet's innermost atoms. The values are the cells' weighted mean.", "check_against_measurements": {"summary": "Against published spectra of 18 monolayers on clean conductors (such as those of Bruix et al.), hole barriers were 0.20 eV off (root mean square, and 0.64 at worst), and the change from one channel to another 0.13 eV off, while three monolayer transistors' electron barriers (Xing et al. and Liu et al.) were 0.16 to 0.63 eV under the calculated ones. The change from one contact to another is much less sure: in those spectra it was 0.23 eV off, no better than predicting no change (0.20), and in devices, mostly of thicker flakes that were calculated as one sheet, it was 0.34 eV off against 0.42, a gain that rests on one laboratory's series, with only 5 of 14 large calculated changes measured at half their size or more. One more measured contact gave no result, as its relaxation didn't settle. A later comparison, with one spectrum each of MoSSe, WSSe, PtTe₂, phosphorene, arsenene and PbI₂ (such as that of Sakano et al.), was worse: their hole barriers were 0.38 eV off (0.73 for phosphorene), and a change of channel 0.41 eV, against 0.73 for predicting none. Beyond those, only the dichalcogenides of Mo and W, PtSe₂, InSe and GaSe were compared. The other properties, the metallic compounds and most of the other contacts weren't.", "properties": {"electron barrier": {"bar": "missed, with an error of 0.23 eV in a change of contact in spectra, against 0.20 for predicting no change, though it met the bar in devices and, over all the spectra, for a change of channel", "least_change_taken_as_resolved": "0.45 eV"}, "hole barrier": {"bar": "missed, with an error of 0.23 eV in a change of contact in spectra, against 0.20 for predicting no change, though it met the bar in devices and, over all the spectra, for a change of channel", "least_change_taken_as_resolved": "0.45 eV"}}, "failed": {"a barrier's change between two contacts, against spectra": "an error in a change of 0.23 eV, against a bar of 0.40 and 0.20 for predicting no change, though it beat that against devices"}}, "limits": "This is an ideal, clean and static contact to an undoped sheet, unlike a metal that is evaporated straight onto one. The free sheet's edges are moved rigidly, which leaves out the contact's screening of the gap and the mixing of their states. Barriers read from transistors can be far lower. Only pure Fe, Co and Ni have spin, and no charge density wave is looked for, though a contact's free top layer can relax into one. The sheet can shift one thin slab's work function by up to about 0.3 eV.", "caution": "Some of these results are doubtful; see the notes after them.", "definitions": "The electron barrier is the sheet's conduction edge less the Fermi level, and the hole barrier the Fermi level less its valence edge. The spacing is between the two facing planes of atoms. The work of separation parts the two without letting either relax.", "free_sheet": {"structure": "ZrSe₃ type", "lattice_A": [3.635, 5.155], "ionisation_energy_eV": 6.634, "electron_affinity_eV": 4.61}, "values": {"electron_barrier_eV": 0.515, "hole_barrier_eV": 1.509, "work_function_of_slab_underside_eV": 4.482, "vacuum_level_change_on_adding_sheet_eV": 0.694, "rigid_work_of_separation_J_per_m2": 2.238, "spacing_between_outer_planes_A": 2.227}, "cells": [{"contact_thickness": "7 planes", "contact_strains": [0.0236, 0.0207], "area_A2": 18.74, "weight": 0.5, "values": {"electron_barrier_eV": 0.556, "hole_barrier_eV": 1.468, "work_function_of_slab_underside_eV": 4.581, "vacuum_level_change_on_adding_sheet_eV": 0.633, "rigid_work_of_separation_J_per_m2": 2.175, "spacing_between_outer_planes_A": 2.226}, "largest_force_eV_per_A": 0.004, "structure_from_learned_potential": {"cell_A": [[3.635, 0.0, 0.0], [0.0, 5.155, 0.0], [0.0, 0.0, 29.418]], "symbols": ["Zr", "Zr", "S", "S", "S", "S", "S", "S", "Cu", "Cu", "Cu", "Cu", "Cu", "Cu", "Cu", "Cu", "Cu", "Cu", "Cu", "Cu", "Cu", "Cu"], "positions_A": [[3.637, 3.865, 20.847], [5.455, 6.441, 18.005], [3.638, 5.146, 16.55], [5.452, 4.9, 22.414], [3.638, 7.736, 16.554], [5.454, 7.986, 22.418], [3.638, 6.442, 19.874], [5.454, 9.02, 18.995], [-0.001, 0.005, 14.295], [-0.001, 2.569, 14.298], [1.817, 3.866, 13.1], [1.817, 1.289, 13.09], [3.635, 2.577, 11.882], [3.635, 5.155, 11.882], [1.817, 1.289, 10.602], [1.817, 3.866, 10.602], [3.635, 0.0, 9.41], [3.635, 2.577, 9.41], [1.817, 3.866, 8.085], [1.817, 1.289, 8.085], [0.0, 2.577, 7.0], [0.0, 0.0, 7.0]]}, "structure_after_dft": {"cell_A": [[3.635, 0.0, 0.0], [0.0, 5.155, 0.0], [0.0, 0.0, 29.418]], "symbols": ["Zr", "Zr", "S", "S", "S", "S", "S", "S", "Cu", "Cu", "Cu", "Cu", "Cu", "Cu", "Cu", "Cu", "Cu", "Cu", "Cu", "Cu", "Cu", "Cu"], "positions_A": [[3.635, 3.865, 20.779], [5.452, 6.442, 17.946], [3.635, 5.144, 16.536], [5.452, 4.902, 22.347], [3.635, 7.741, 16.536], [5.452, 7.984, 22.348], [3.635, 6.442, 19.832], [5.452, 9.02, 18.936], [-0.0, 0.006, 14.31], [-0.0, 2.57, 14.31], [1.817, 3.866, 13.115], [1.817, 1.288, 13.103], [3.635, 2.577, 11.898], [3.635, 5.155, 11.898], [1.817, 1.289, 10.625], [1.817, 3.866, 10.625], [3.635, 0.0, 9.446], [3.635, 2.577, 9.446], [1.817, 3.866, 8.116], [1.817, 1.289, 8.116], [0.0, 2.577, 7.038], [0.0, 0.0, 7.038]]}}, {"contact_thickness": "8 planes", "contact_strains": [0.0236, 0.0207], "area_A2": 18.74, "weight": 0.5, "values": {"electron_barrier_eV": 0.474, "hole_barrier_eV": 1.55, "work_function_of_slab_underside_eV": 4.383, "vacuum_level_change_on_adding_sheet_eV": 0.756, "rigid_work_of_separation_J_per_m2": 2.302, "spacing_between_outer_planes_A": 2.227}, "largest_force_eV_per_A": 0.003, "structure_from_learned_potential": {"cell_A": [[3.635, 0.0, 0.0], [0.0, 5.155, 0.0], [0.0, 0.0, 30.676]], "symbols": ["Zr", "Zr", "S", "S", "S", "S", "S", "S", "Cu", "Cu", "Cu", "Cu", "Cu", "Cu", "Cu", "Cu", "Cu", "Cu", "Cu", "Cu", "Cu", "Cu", "Cu", "Cu"], "positions_A": [[3.633, 1.284, 22.105], [5.448, 3.863, 19.262], [3.631, 2.567, 17.808], [5.449, 2.314, 23.676], [3.631, 5.158, 17.811], [5.45, 5.401, 23.671], [3.632, 3.863, 21.132], [5.449, 6.441, 20.253], [-0.001, -0.008, 15.553], [-0.002, 2.582, 15.552], [1.817, 3.866, 14.345], [1.817, 1.288, 14.354], [3.635, 2.577, 13.136], [3.635, 5.155, 13.136], [1.817, 1.289, 11.862], [1.817, 3.866, 11.862], [3.635, 0.0, 10.639], [3.635, 2.577, 10.639], [1.817, 3.866, 9.402], [1.817, 1.289, 9.402], [0.0, 2.577, 8.104], [0.0, 0.0, 8.104], [1.817, 1.289, 7.0], [1.817, 3.866, 7.0]]}, "structure_after_dft": {"cell_A": [[3.635, 0.0, 0.0], [0.0, 5.155, 0.0], [0.0, 0.0, 30.676]], "symbols": ["Zr", "Zr", "S", "S", "S", "S", "S", "S", "Cu", "Cu", "Cu", "Cu", "Cu", "Cu", "Cu", "Cu", "Cu", "Cu", "Cu", "Cu", "Cu", "Cu", "Cu", "Cu"], "positions_A": [[3.631, 1.286, 22.024], [5.448, 3.863, 19.189], [3.631, 2.56, 17.781], [5.448, 2.322, 23.592], [3.631, 5.166, 17.781], [5.448, 5.404, 23.592], [3.631, 3.863, 21.075], [5.448, 6.441, 20.181], [-0.0, -0.009, 15.553], [-0.0, 2.585, 15.553], [1.817, 3.866, 14.353], [1.817, 1.288, 14.366], [3.635, 2.577, 13.143], [3.635, 5.155, 13.143], [1.817, 1.289, 11.888], [1.817, 3.866, 11.888], [3.635, 0.0, 10.669], [3.635, 2.577, 10.669], [1.817, 3.866, 9.442], [1.817, 1.289, 9.442], [0.0, 2.577, 8.154], [0.0, 0.0, 8.154], [1.817, 1.289, 7.048], [1.817, 3.866, 7.048]]}}], "notes_on_the_results": {"notes": ["a bond in the sheet has changed by over 10%, so the barriers only say where the free sheet's edges would lie"]}, "run_times": ["starting structure from the learned potential PET-MAD, 2 runs (22 to 24 atoms): 26 to 27 s each on 16 vCPUs (Intel Xeon).", "r²SCAN+rVV10 relaxation in our DFT code, 2 runs (22 to 24 atoms): 87 to 211 s each on 16 vCPUs (AMD EPYC, Intel Xeon).", "r²SCAN+rVV10 single point in our DFT code, 2 runs (22 to 24 atoms): 67 to 86 s each on 16 vCPUs (AMD EPYC).", "r²SCAN+rVV10 single points on the whole and its two parts in our DFT code, 2 runs (22 to 24 atoms): 104 to 131 s each on 16 vCPUs (Intel Xeon)."]}